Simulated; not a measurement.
{"property": "formation energy and charge levels of a defect in a 2D semiconductor or insulator", "host": "monolayer h-BN (honeycomb)", "formula": "BN", "defect": "Cu on a site of B beside a vacancy on a site of N", "symbol": "Cu_B–v_N", "series": ["Atoms on a site of B, beside a vacancy on a site of N, in monolayer h-BN, with what is put in changing", "Monolayers with Cu on the site of a cation beside a vacancy on the site of an anion, with the host changing"], "method": "Plane-wave PAW DFT in our DFT code, on a free-standing monolayer that repeats only in its plane, with no symmetry and no vibrations. r²SCAN+rVV10 made 65 rough relaxations in a cell of 50 sites at one k-point, from different sites, remade bonds, random moves and net spins, and from the lowest neutral shapes among 120 relaxations in a learned potential. The search had no starts from the learned potential PET-MAD. In 3,051 other cases its starts gave a neutral form over 0.1 eV (4% of a typical gap) below the other first starts' in 1.0%, and such a form of another defect in 2.4%. That test covered only neutral states. r²SCAN+rVV10 relaxed the lowest few at each charge in the main cell of 162 sites at Γ, and HSE06, which has no dispersion here, relaxed the lowest few of those, and each charge's shape at the next. r²SCAN+rVV10 also tried HSE06's lowest. rev-vdW-DF2 relaxed only r²SCAN+rVV10's lowest, or failing that HSE06's. Each of these three functionals has its own lattice, which is held. Forces were brought under 0.025 eV/Å. The charges from −2 to +2 were tried. The screened hybrid is a single point on HSE06's structure. It is r²SCAN with a share of exact exchange that follows the sheet's calculated screening, from 18% at short range to 100% at long range. Spin–orbit coupling is only in the values that name it, which are single points with any moment along the normal. Each listed charge's lowest state in the main cell was tested by our DFT code's search for lower electronic states. A charged cell is corrected to a lone defect by our own form of the dielectric-slab correction (after Komsa and others, Phys. Rev. X 4, 031044), with r²SCAN+rVV10's static polarisabilities and the far atoms' potentials.", "lab_check_and_known_error": "This kind missed its lab check for levels, sites and ionisation energies, and passed it for the type of doping. The levels were measured by tunnelling in Mo and W dichalcogenides on substrates, while these sheets are free, and are themselves uncertain by 0.1 to 0.35 eV. With spin–orbit shifts added, HSE06's one-electron levels missed 21 measured depths by 0.30 eV on average (14% of the gap, against a mark of 10%), mostly by being shallower, and ordered 87% of clearly different pairs rightly. Its charge transition levels missed 12 by 0.29 eV (15%), the screened hybrid's by 0.27 (14%), and both ordered only 55% rightly. HSE06 had the measured type of doping in 24 of 26 cases, and the site, shape or spin in 10 of 14, some of them measured on thicker crystals, and two hosts' ionisation energies missed by 3% on average. Before doubtful measurements were set aside those were 25 of 29, 10 of 15 and, for three hosts, 6%. No formation energy was checked against a measurement. In r²SCAN+rVV10, and mostly in Mo and W dichalcogenides, a cell about twice as large moved formation energies and levels by 0.02 eV on average (under 1% of the mean energy or gap), though a shallow carrier's can move by 0.2. In that functional VASP repeated 49 formation energies to 0.02 eV on average (0.7% of their mean size), and 99 levels to under 0.01 eV (0.3% of the gap). In 59 cases from across this kind, a search with three times the starts found an HSE06 state that was over 0.1 eV lower (4% of a typical gap) at 10 of 195 charges, by up to 0.85 eV, though at none in a Mo or W dichalcogenide.", "definitions": "A defect counts as named while its guests stay near their sites and no other atom leaves its own by most of a bond. Other defects of the same atoms, such as swaps, weren't searched in full. Charge transition levels are thermodynamic, between the lowest shapes and spins found at each charge, and include the weakly screened energy of charging a sheet in vacuum. Of the band gaps, only the screened hybrid's and G₀W₀'s have that energy too, so a level just beyond another method's edge (a negative depth) can be inside a free sheet's gap. The screened hybrid's depths can be a few tenths of an eV too large, as its gap is mostly wider than G₀W₀'s and lacks spin–orbit coupling. A substrate or a dielectric would narrow the gap, and make donors and acceptors shallower. A carrier spreads over the cell if its mean weight on the outer half of the atoms is over 60% of that on all. A charge that is only such a carrier isn't counted, and a method that doesn't hold a charge has no value for its levels. A defect that is positive at mid-gap acts as a donor, and one that is negative as an acceptor, while a neutral one may still be a deep trap. There two charges are given where a level lies within 0.1 eV, and a neutral defect's spread carrier counts as given up. The screening length is 2π times the in-plane polarisability. One-electron levels are Kohn–Sham eigenvalues above that method's valence band, aligned by the far atoms with no charge correction. They're among the ten bands on either side of the last filled one, less those that spread over the cell. Without spin or spin–orbit coupling each holds two electrons. HSE06's solid reservoirs have r²SCAN+rVV10's cells, which are scaled to its own minimum unless they hold layers, chains or molecules. In a limit that is rich in one of the host's elements, the monolayer sets the other's, and no further compound is considered. A method in which the monolayer is unstable against its elements has no such limits. Heights count from the bent sheet, and nearest atoms are in Å from the defect's middle, with z along the normal. Moments are Hirshfeld's. A small v is a vacancy.", "notes": ["The bottom of this sheet's conduction band is a weakly bound state near the vacuum level, so depths from it are less sure.", "Cu_B–v_N(+1) has another spin within 0.05 eV in HSE06, so its spin is undecided.", "At the charge +2, r²SCAN+rVV10 didn't hold a further hole at the defect.", "At the charge -2, r²SCAN+rVV10 didn't hold a further electron at the defect."], "host_values": {"lattice_constants_Å": {"HSE06": [2.495], "r²SCAN+rVV10": [2.499], "rev-vdW-DF2": [2.509]}, "bonds_in_HSE06_Å": {"B–N": [1.44]}, "band_gap_eV": {"HSE06": 5.67, "screened hybrid": 7.72, "r²SCAN+rVV10": 5.21, "rev-vdW-DF2": 4.36, "r²SCAN+rVV10 with spin–orbit coupling": 5.21, "G₀W₀ from r²SCAN, on HSE06's structure": 7.34}, "valence_band_from_the_vacuum_eV": {"HSE06": -6.57, "screened hybrid": -7.85, "r²SCAN+rVV10": -6.04, "rev-vdW-DF2": -5.97, "r²SCAN+rVV10 with spin–orbit coupling": -6.04}, "static_screening_length_in_r²SCAN+rVV10_Å": 8.6, "formation_energy_eV_per_formula_unit": {"HSE06": -2.67, "r²SCAN+rVV10": -2.69, "rev-vdW-DF2": -2.55}}, "formation_energy_when_neutral_eV": {"from fcc Cu, α-B and N₂ gas": {"HSE06": 9.47, "r²SCAN+rVV10": 9.41, "rev-vdW-DF2": 9.04}, "on the two limits": "They are lower bounds, since a guest's own compounds with the host's elements may form first, which can raise them by several eV.", "B-rich, with Cu from fcc Cu": {"HSE06": 6.8, "r²SCAN+rVV10": 6.72, "rev-vdW-DF2": 6.49}, "N-rich, with Cu from fcc Cu": {"HSE06": 6.8, "r²SCAN+rVV10": 6.72, "rev-vdW-DF2": 6.49}}, "energy_to_part_it_into_its_two_neutral_defects_eV": {"HSE06": 6.32, "r²SCAN+rVV10": 6.12, "rev-vdW-DF2": 6.12}, "charge_with_the_Fermi_level_at_mid_gap": {"HSE06": "-1", "screened hybrid": "-1", "r²SCAN+rVV10": "-1", "rev-vdW-DF2": "-1"}, "charges_stable_within_the_gap": {"HSE06": [0, -1], "screened hybrid": [1, 0, -1]}, "charge_transition_levels": [{"transition": "(+1/0)", "caution": "Some of these results are doubtful; see the notes after them.", "from_the_vacuum_eV": {"HSE06": -7.01, "screened hybrid": -7.2, "r²SCAN+rVV10": -6.62, "r²SCAN+rVV10 with spin–orbit coupling": -6.62}, "above_the_valence_band_eV": {"HSE06": -0.44, "screened hybrid": 0.64, "r²SCAN+rVV10": -0.58, "r²SCAN+rVV10 with spin–orbit coupling": -0.58}, "below_the_conduction_band_eV": {"HSE06": 6.11, "screened hybrid": 7.08, "r²SCAN+rVV10": 5.79, "r²SCAN+rVV10 with spin–orbit coupling": 5.79}, "notes_on_the_results": {"caution": ["At the charge +1 the carrier is lower when spread over the cell in r²SCAN+rVV10, where a higher state that holds it is counted."]}}, {"transition": "(0/-1)", "from_the_vacuum_eV": {"HSE06": -4.03, "screened hybrid": -4.15, "r²SCAN+rVV10": -4.02, "rev-vdW-DF2": -4.18, "r²SCAN+rVV10 with spin–orbit coupling": -4.02}, "above_the_valence_band_eV": {"HSE06": 2.54, "screened hybrid": 3.69, "r²SCAN+rVV10": 2.02, "rev-vdW-DF2": 1.79, "r²SCAN+rVV10 with spin–orbit coupling": 2.02}, "below_the_conduction_band_eV": {"HSE06": 3.13, "screened hybrid": 4.03, "r²SCAN+rVV10": 3.18, "rev-vdW-DF2": 2.57, "r²SCAN+rVV10 with spin–orbit coupling": 3.18}}], "agreement_of_the_methods": "HSE06, r²SCAN+rVV10 and rev-vdW-DF2 agree on the sign of the formation energy from the elements, and span 0.43 eV, or 5% of the largest. HSE06, screened hybrid, r²SCAN+rVV10 and rev-vdW-DF2 agree on its charge at mid-gap. From the vacuum, the 3 functionals' (+1/0) levels span 0.58 eV, or 10% of HSE06's gap. From the vacuum, the 4 functionals' (0/-1) levels span 0.16 eV, or 3% of HSE06's gap.", "states": [{"charge": 1, "method": "HSE06", "net_spin_μB": 0, "structure": "One Cu lies 0.05 Å along the normal and 0.44 Å sideways from a site of B, with 2 N at 1.79 Å and 4 B at 2.18 (×2) and 2.52 (×2) Å. A site of N is empty, and around it B–B is 2.43 Å, against 2.50 Å in the perfect sheet. The two sites are 1.44 Å apart.", "Bader_charges_e": ["Cu +0.73"], "one_electron_levels_in_the_gap_eV": {"HSE06": ["0.37: empty, 52% on N, 31% on Cu, 17% on B", "3.78: empty, 65% on B, 20% on N, 15% on Cu", "5.25: empty, 64% on B, 21% on N, 14% on Cu", "5.62: empty, 77% on B, 22% on N"], "r²SCAN+rVV10 with spin–orbit coupling": ["0.00: empty", "0.50: empty", "3.63 (×2): empty", "4.73: empty", "5.01: empty"]}, "charge_correction_eV": 0.88, "nearest_atoms": ["Cu 0.00 -0.50 -0.07", "B -1.22 1.31 -0.02", "B 1.21 1.31 -0.02", "N -1.29 -1.74 0.00", "N 1.29 -1.74 -0.09", "N 2.41 0.51 -0.02", "N -2.41 0.51 -0.02", "B 2.48 -0.95 -0.04", "B -2.48 -0.95 -0.01", "N -1.23 2.70 -0.01", "N 1.23 2.70 -0.01", "B -1.23 -3.16 -0.01", "B 1.23 -3.16 -0.05", "N 0.00 -3.87 -0.03", "B 0.00 3.45 -0.01"], "next_states_found": [{"higher_by_eV": {"HSE06": 0.04}, "net_spin_μB": 2, "structure": "One Cu lies 0.09 Å along the normal and 0.51 Å sideways from a site of B, with 2 N at 1.82 and 1.84 Å and 3 B at 2.10 (×2) and 2.55 Å. A site of N is empty, and around it B–B is 2.50 Å, against 2.50 Å in the perfect sheet. The two sites are 1.44 Å apart."}]}, {"charge": 0, "method": "HSE06", "net_spin_μB": 1, "structure": "One Cu lies 0.52 Å sideways from a site of B, with 2 N at 1.84 Å and 4 B at 2.08 (×2) and 2.58 (×2) Å. A site of N is empty, and around it B–B is 2.51 Å, against 2.50 Å in the perfect sheet. The two sites are 1.44 Å apart.", "largest_moments_μB": ["Cu 0.38", "N 0.18", "N 0.18"], "Bader_charges_e": ["Cu +0.57"], "one_electron_levels_in_the_gap_eV": {"HSE06": ["0.08: up, filled, 86% on N, 11% on B", "0.12: up, filled, 58% on N, 23% on Cu, 19% on B", "4.63: up, empty, 66% on B, 19% on N, 14% on Cu", "0.15 (×2): down, filled, 84% on N, 12% on B", "2.22: down, empty, 43% on N, 30% on Cu, 27% on B", "4.66: down, empty, 66% on B, 19% on N, 14% on Cu"], "r²SCAN+rVV10 with spin–orbit coupling": ["0.10 (×2): filled", "0.18 (×2): filled", "0.22: filled", "1.12: empty", "3.88: empty", "3.92: empty", "5.04: empty"]}, "nearest_atoms": ["Cu 0.00 -0.46 -0.05", "B -1.25 1.20 -0.03", "B 1.25 1.20 -0.03", "N 1.32 -1.73 -0.03", "N -1.32 -1.73 -0.04", "N 2.48 0.47 -0.02", "N -2.48 0.47 -0.03", "N -1.24 2.62 -0.03", "B 1.25 -3.14 -0.03", "N 1.24 2.62 -0.02", "B -1.25 -3.14 -0.04", "B 2.52 -1.00 -0.03", "B -2.52 -1.00 -0.03", "N 0.00 -3.86 -0.03", "B 0.00 3.35 -0.02"]}, {"charge": -1, "method": "HSE06", "net_spin_μB": 0, "structure": "One Cu lies 0.64 Å sideways from a site of B, with 2 N at 1.89 Å and 2 B at 1.94 Å. A site of N is empty, and around it B–B is 2.58 Å, against 2.50 Å in the perfect sheet. The two sites are 1.44 Å apart.", "Bader_charges_e": ["Cu +0.39"], "one_electron_levels_in_the_gap_eV": {"HSE06": ["0.16: filled, 83% on N, 14% on B", "0.65: filled, 46% on B, 27% on N, 26% on Cu", "1.08: filled, 70% on N, 20% on B, 10% on Cu", "1.14: filled, 74% on N, 14% on B, 12% on Cu", "1.63: filled, 52% on N, 26% on B, 22% on Cu", "5.65: empty, 67% on B, 18% on N, 15% on Cu"], "r²SCAN+rVV10 with spin–orbit coupling": ["0.21 (×2): filled", "0.24 (×2): filled", "0.57 (×2): filled", "0.78 (×2): filled", "1.19 (×2): filled", "1.24 (×2): filled", "1.66 (×2): filled", "4.85 (×2): empty"]}, "charge_correction_eV": 0.89, "nearest_atoms": ["Cu 0.00 -0.40 -0.09", "B 1.29 1.06 -0.08", "B -1.29 1.05 -0.08", "N 1.35 -1.73 -0.10", "N -1.35 -1.73 -0.09", "B 1.26 -3.13 -0.08", "B -1.26 -3.13 -0.08", "N -1.26 2.51 -0.06", "N 1.26 2.51 -0.06", "B 2.56 -1.06 -0.08", "B -2.56 -1.06 -0.07", "N 2.57 0.41 -0.07", "N -2.57 0.41 -0.07", "B 0.00 3.22 -0.06", "N 0.00 -3.87 -0.07"]}], "run_times": ["r²SCAN+rVV10 single point in our DFT code (50 atoms): 9 s on 4 vCPUs (AMD EPYC).", "r²SCAN+rVV10 rough relaxations of the search, up to eight in turn, in our DFT code, 14 runs (49 atoms): 34 to 4,072 s each on 4 vCPUs (AMD EPYC 9755).", "relaxations with a learned potential, and not DFT (49 atoms): 4 s on one shared H100.", "r²SCAN+rVV10 single point in our DFT code, 5 runs (161 to 162 atoms): 28 to 277 s each on 16 vCPUs (AMD EPYC, AMD EPYC 9755).", "r²SCAN+rVV10 relaxation in our DFT code, 7 runs (161 atoms): 140 to 3,746 s each on 16 vCPUs (AMD EPYC 9755, Intel Xeon 6975P-C).", "HSE06 single point in our DFT code (162 atoms): 16 s on one H200.", "HSE06 relaxation in our DFT code, 6 runs (161 atoms): 15 to 26 s each on one H100.", "HSE06 search for a lower electronic state in our DFT code, 3 runs (161 atoms): 31 to 42 s each on one H100.", "r²SCAN+rVV10 search for a lower electronic state in our DFT code, 3 runs (161 atoms): 233 to 914 s each on 16 vCPUs (AMD EPYC 9755).", "screened hybrid single point in our DFT code (162 atoms): 33 s on one H200.", "screened hybrid single point with a search for a lower electronic state in our DFT code, 3 runs (161 atoms): 42 to 101 s each on one H100.", "rev-vdW-DF2 single point in our DFT code (162 atoms): 27 s on 16 vCPUs (AMD EPYC).", "rev-vdW-DF2 relaxation with a search for a lower electronic state in our DFT code, 3 runs (161 atoms): 112 to 602 s each on 16 vCPUs (AMD EPYC 9755, Intel Xeon 6975P-C).", "r²SCAN+rVV10 spin–orbit single point in our DFT code (162 atoms): 14 s on one H200.", "r²SCAN+rVV10 spin–orbit single point with a search for a lower electronic state in our DFT code, 3 runs (161 atoms): 19 to 52 s each on one H100."]}